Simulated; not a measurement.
{"formula": "La2Cu2O5", "space_group": "C2/m", "property": "magnetic ordering temperature, exchange couplings and magnons", "method": {"name": "r²SCAN linear response, with a classical Monte Carlo", "program": "The DFT code and UppASD 6.0.2"}, "notes": ["The spins are turned slightly, with all the electrons free to relax, and the energy is mapped on E = −Σ J e·e over pairs of unit vectors, so a positive J favours parallel spins.", "The response leaves out the U with which the crystal was relaxed.", "The Curie–Weiss temperature is much rougher than an ordering temperature, and can have the wrong sign where couplings compete.", "A coupling's neighbours are the number of such pairs that an atom of its first site has, on average.", "With the same couplings, quantum spins S would have mean-field and Curie–Weiss temperatures (S + 1)/S times as large as these classical ones.", "The remaining notes are on the crystal's structure and ground state.", "In our tests on ten oxides and oxychlorides of divalent Cu, the gap in r²SCAN with a U missed measured ones by 0.4 eV on average, and was from 1.0 too narrow to 0.4 too wide.", "r²SCAN+U can choose the wrong magnetic order, or give one to a crystal that really has none."], "caution": "Some of these results are doubtful; see the notes after them.", "structure": {"cell": {"a": 13.112, "b": 4.036, "c": 5.128, "beta": 110.8}, "sites": [["La", "4i", 0.3814, 0, 0.6783], ["Cu", "4i", 0.0969, 0, 0.795], ["O", "2a", 0, 0, 0], ["O", "4i", 0.185, 0, 0.5752], ["O", "4i", 0.412, 0, 0.2066]], "relaxed_in": "r²SCAN+U (U = 3 eV on Cu)", "starting_structure": "a calculated one from the Alexandria database"}, "values": {"neel_temperature_K": null, "mean_field_temperature_K": 417, "curie_weiss_temperature_K": -320, "model_keeps_the_order": true, "magnon_bandwidth_meV": 345, "fastest_magnon_speed_km_per_s": 200, "mean_spins_with_what_they_induce_μB": {"Cu": 0.63}, "chief_couplings": [{"pair": "Cu–Cu", "distance_Å": 3.19, "neighbours": 1, "spins": "opposed", "J_meV": -0.8}, {"pair": "Cu–Cu", "distance_Å": 3.83, "neighbours": 1, "spins": "opposed", "J_meV": -8.4}, {"pair": "Cu–Cu", "distance_Å": 4.04, "neighbours": 2, "spins": "opposed", "J_meV": -39.6}, {"pair": "Cu–Cu", "distance_Å": 5.56, "neighbours": 2, "spins": "parallel", "J_meV": 6.5}, {"pair": "Cu–Cu", "distance_Å": 8.93, "neighbours": 2, "spins": "opposed", "J_meV": -4.1}, {"pair": "Cu–Cu", "distance_Å": 8.93, "neighbours": 4, "spins": "half opposed", "J_meV": 0.0}]}, "ground_state": {"method": "r²SCAN+U", "program": "dft", "energy_above_hull_meV_per_atom": 33, "magnetic_order": "antiferromagnetic"}, "notes_on_the_results": {"notes": ["In this calculation it is an insulator.", "All of one atom's couplings add up to: Cu +108 meV. In such a sum each counts as positive where it favours this order. The model fades them out between 7 and 14 Å, and each sum is of the faded ones, though the chief couplings are given whole. In the model, parallel spins lie 95 meV per spin above this order, with the structure held.", "This order isn't quite stable in the model, but cooling it in UppASD finds nothing that is lower by a thousandth of its energy.", "In a classical Monte Carlo (UppASD) it orders at 87 K, against 417 K in mean field. Its couplings of over a twentieth of the strongest join the spins only into chains. The Monte Carlo's figure then rests on what little holds the order together, and on the shape of the sample that was simulated, so it isn't given as a value. Whether and where the real crystal orders would also depend on quantum fluctuations and on the anisotropy, which is left out.", "The magnons are from linear spin-wave theory without anisotropy. The long waves' speed in the slowest direction couldn't be settled.", "The response is on a k-mesh of 120 points, with a smearing of 0.05 eV.", "On Cu, r²SCAN's magnons are probably too high, as Sr₂CuO₂Cl₂'s are by nearly half.", "The remaining notes are on the crystal's structure and ground state.", "Another structure of this formula, a measured one (COD 2005541) in space group Pbam, lies 15 meV per atom below the crystal."]}, "run_times": {"this_property": ["r²SCAN single point (18 atoms, 64 k-points, spin-polarised, light settings): 19 s on 16 vCPUs (AMD EPYC).", "r²SCAN single point with exchange couplings (18 atoms, 120 k-points, spin-polarised): 7.0 min on 16 vCPUs (Intel Xeon).", "UppASD, classical Heisenberg Monte Carlo temperature scan with the model's ground state and spin waves (4 spins and 352 couplings per cell, supercells of some thousands of spins): 2.5 min on 2 vCPUs (AMD EPYC).", "Together these used 2.0 vCPU-hours."]}}